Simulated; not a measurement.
{"formula": "LiAgPuO4", "space_group": "Imma", "property": "band gap", "method": {"name": "HSE06, without phonons or spin–orbit coupling", "program": "dft", "known_error": "We have no test on such magnets, and in our tests on four magnetic dioxides of actinides HSE06 missed the measured gap by 0.3 eV on average."}, "notes": ["Whether the gap is direct is judged in the zone of the magnetic cell, which is twice as large as the crystal's primitive cell and folds its bands.", "Spin–orbit coupling, which is left out, splits a partly filled f shell, and may change this gap markedly.", "The remaining notes are on the crystal's structure and ground state.", "A partly filled 5f shell has several states in r²SCAN, and a calculation can end in one that is up to 0.1 eV per atom above the lowest, with another gap and another ranking of the magnetic orders.", "r²SCAN puts the filled 5f levels of plutonium too high and the empty ones too low, so the real gap may be much wider than r²SCAN's, as it was by 1.5 to 2 eV in our tests of three dioxides.", "r²SCAN can choose the wrong magnetic order, or give one to a crystal that really has none."], "caution": "The crystal's structure or ground state is in some doubt; see the notes after the results.", "structure": {"cell": {"a": 6.79, "b": 7.015, "c": 7.972}, "sites": [["Li", "4c", 0.25, 0.25, 0.25], ["Ag", "4e", 0, 0.25, 0.576], ["Pu", "4a", 0, 0, 0], ["O", "8h", 0, 0.0285, 0.2317], ["O", "8i", 0.1969, 0.25, 0.0011]], "relaxed_in": "r²SCAN", "starting_structure": "a calculated one from the Alexandria database"}, "values": {"band_gap_eV": 1.78, "gap_type": "indirect, but nearly direct", "least_direct_gap_eV": 1.8, "band_gap_with_spin_orbit_eV": null}, "ground_state": {"method": "r²SCAN", "program": "dft", "energy_above_hull_meV_per_atom": 34, "band_gap_eV": 0.69, "band_gap_with_spin_orbit_eV": 0.75, "magnetic_order": "antiferromagnetic", "kind_of_order_is_decided_in_this_method": false}, "notes_on_the_results": {"notes": ["HSE06 with spin–orbit coupling isn't set up here for magnets. The change that the coupling makes in r²SCAN would leave a gap of 1.85 eV, but what it does to this partly filled shell there needn't hold in HSE06.", "The remaining notes are on the crystal's structure and ground state.", "The ground state's moments on plutonium are the spins alone, without the orbital moments that spin–orbit coupling brings. The real moments on plutonium, and their order, may be quite different, or they may vanish.", "The magnetic order is undecided, since the lowest states are too close to rank with confidence.", "The gap depends on the order: in r²SCAN and on the same k-points, another state, with a net moment of 2.0 μB per formula unit, has a gap that is 0.11 eV narrower."]}, "run_times": {"this_property": ["HSE06 single point with band energies, 2 runs (28 atoms, 18 k-points, bands at 6 k-points, spin-polarised): 11 to 24 min each on 16 vCPUs (AMD EPYC).", "PBEsol+U single point, 2 runs (28 atoms, 9 k-points, spin-polarised): 23 to 34 s each on 4 vCPUs.", "PBEsol+U search for the lowest filling of the orbitals (28 atoms, 9 k-points, spin-polarised, light settings): 9.4 min on 4 vCPUs (Intel Xeon).", "Together these used 9.8 vCPU-hours."]}}